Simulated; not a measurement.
{"formula": "EuSe", "space_group": "Fm-3m", "property": "the optical frequencies, with the atoms that move in each", "method": {"name": "lattice dynamics at Γ, starting from the crystal as relaxed in r²SCAN+rVV10", "program": "our DFT code", "run_in": "r²SCAN+rVV10", "as_run": ["Our DFT code calculated the vibrations at Γ from displacements in r²SCAN+rVV10, for the relaxed crystal, in its magnetic order."], "in_general": "The harmonic frequencies at the zone centre of the primitive cell are calculated in the ground state's own method and magnetic order, for a metal or an insulator. They leave out the longitudinal shift, anharmonicity and the rest of the zone, so they can't show that a crystal is stable. Against 15 or more crystals' measurements, r²SCAN's and HSE06's highest frequency was typically 2 or 3% off, more if soft. Our DFT code gives the force constants, or VASP the forces on displaced atoms, from which our own scripts take them. The scripts impose the crystal's symmetry and the acoustic sum rule, and find the modes.", "caveats": ["The ground state's runs didn't search the filling of the open d or f shell, so a state of lower energy, perhaps with a gap, may have been missed."]}, "notes": ["Our DFT code calculated the vibrations at Γ from displacements in r²SCAN+rVV10, for the relaxed crystal, in its magnetic order."], "structure": {"cell": {"a": 6.078}, "sites": [["Eu", "4a", 0, 0, 0], ["Se", "4b", 0.5, 0.5, 0.5]], "relaxed_in": "r²SCAN+rVV10", "starting_structure": "a measured one from the Crystallography Open Database"}, "values": {"lowest_optical_vibration_at_Γ_in_cm⁻¹": 141, "highest_vibration_at_Γ_without_the_longitudinal_shift_in_cm⁻¹": 141}, "notes_on_the_results": {"notes": ["Optical vibrations at Γ in cm⁻¹: 141 (×3). Its kinetic energy is 66% Se and 34% Eu.", "Each element's frequency in cm⁻¹, if one of its atoms moved in every primitive cell, all in step, with the other atoms held, as a root mean square over sites and directions: Eu 83 and Se 114. The root mean square of all the frequencies at Γ, with the three acoustic ones as zero, is 100 cm⁻¹."]}, "run_times": {"this_calculation": ["Our DFT code, r²SCAN+rVV10 finite-difference Γ-point phonons with their ground state (2 atoms, 15×15×15 k-mesh, spin-polarised): 26 s on 16 vCPUs (Intel Xeon)."]}}